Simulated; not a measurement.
{"formula": "YTi5", "space_group": "P-62m", "property": "orbital make-up of the electronic states", "method": {"name": "r²SCAN, with Löwdin's projections of the states", "program": "our DFT code", "known_error": "In our tests on 61 crystals, our DFT code and VASP agreed within 0.05 eV on a centre and 1 point on a share nine times in ten, but another choice of orbitals often changes a share by 10 to 60% of itself, and typically moves a centre by 0.1 eV, or by 0.3 for an early metal's d and 0.7 for a metal's p."}, "notes": ["Our DFT code projects the states on free atoms' orbitals, made orthogonal by Löwdin's method, and our own script averages over energy, so counts and shares are approximate.", "A shell's centre is the mean energy of the middle 80% of its filled states, over all its element's atoms, and its marks are the means around their 10% and 90% points. Its count includes its share of the bonds, so a formally empty shell has one too.", "Energies are from the Fermi level, and states are counted down to −17 eV. A shell may have gaps between its marks, so its centre is a mean and needn't be a level. Weight in a distant band can pull a mark far out, and the centre too.", "Densities of states are of both spins, and are converged to about 5%, except beside narrow peaks and in dips. Those at the Fermi level are averaged over about 0.1 eV, so beside a steep edge they take in its tail.", "The rest of the states lies in shells that aren't named, such as most elements' outer s, or in no orbital, as between the atoms. Most metals' empty p shells aren't projected on, so their neighbours' counts and shares take in part of that weight.", "The d shell of Y is wide enough to take in part of the neighbours' states, so its weight in the filled states and at the Fermi level can be too high.", "The remaining notes are on the crystal's structure and ground state.", "r²SCAN can give a metal moments that are too large, or that the real one lacks, and can choose the wrong order."], "caution": "The crystal's structure or ground state is in some doubt; see the notes after the results.", "structure": {"cell": {"a": 5.361, "c": 4.746}, "sites": [["Y", "1a", 0, 0, 0], ["Ti", "2c", "1/3", "2/3", 0], ["Ti", "3g", 0.3778, 0, 0.5]], "relaxed_in": "r²SCAN", "starting_structure": "a calculated one from the Open Quantum Materials Database"}, "values": {"filled_shells": {"Y 4d": {"electrons_per_atom": 2.5, "centre_eV": -1.53, "lower_mark_eV": -2.8, "upper_mark_eV": -0.5}, "Ti 3d": {"electrons_per_atom": 2.9, "centre_eV": -1.16, "lower_mark_eV": -2.3, "upper_mark_eV": -0.3}}, "states_at_the_fermi_level_per_eV_per_atom": 0.9, "mean_states_per_eV_per_atom_in_ranges_from_the_fermi_level": {"−1.5 to 0 eV": 1.38, "−0.3 to 0 eV": 0.81, "0 to 0.3 eV": 1.07, "0 to 1.5 eV": 1.62}, "shares_at_the_fermi_level_percent": {"Ti 3d": 82, "Y 4d": 9, "the rest": 9}, "states_at_the_fermi_level_per_eV_per_atom_of_its_element": {"Y 4d": 0.49, "Ti 3d": 0.88}}, "ground_state": {"method": "r²SCAN", "program": "our DFT code", "energy_above_hull_meV_per_atom": 146, "magnetic_order": "antiferromagnetic"}, "notes_on_the_results": {"notes": ["Within 1.5 eV of the Fermi level the density of states, per eV and atom and averaged over about 0.1 eV, is highest (2.37) at the upper end of that range. Within 1.5 eV of the Fermi level it is lowest (0.73) at −0.20 eV.", "The remaining notes are on the crystal's structure and ground state.", "In its magnetic order, a distortion strains the crystal by up to 0.3% and shifts atoms by up to 0.02 Å, which is averaged out in the structure that is given."]}, "run_times": {"this_property": ["Our DFT code, r²SCAN single point with density of states (6 atoms, 8×8×8 k-mesh, 14×14×14 k-mesh for the density of states, spin-polarised): 3.1 min on 16 vCPUs (Intel Xeon)."]}}